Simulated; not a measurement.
{"material": "amorphous SiO₂/largely crystalline HfO₂ with an oxide layer of 75% Ho and 25% Ba", "family": "dipole layers between amorphous silica and largely crystalline hafnia", "design": {"dopant": "Ba", "codopant": "Ho", "share": 75}, "added_cations_1e14_per_cm2": {"Ba": 1.81, "Ho": 5.44}, "method": "Learned potentials made this structure. NEP89 quenched the two films, and PET-MAD relaxed them, and then, with every mass set to 25 u, melted the middle of the stack at 5000 K, held it at 3200 K for 4.5 ps, cooled it to 1400 K in 9 ps and then to 100 K, and relaxed it. r²SCAN in our DFT code at 500 eV (PAW, Γ point, dipole correction) then relaxed it for up to 12 steps, towards 0.12 eV/Å. Atoms tagged 0 stayed where the potentials put them, and those tagged 2 moved as one body. The undoped stacks' and crystalline oxides' values were calculated beforehand in our DFT code, with the same PAW files. A threshold shift is the vacuum step of a blank, which is the same stack with a layer of HfO₂, less this stack's. The learned potential is poor for open 4f shells, so it melted Y in place of Ho, and only the DFT relaxation tells the two apart. There Ho is trivalent, with its 4f electrons held in the core, so their levels are left out of the gap.", "check_against_measurements": "This method missed its check: for six elements, differences between mean shifts were 0.32 V off, where 0.25 was allowed and predicting no change gives 0.44. That supports a large change's direction, and not its size. The other quantities are unchecked. No measured shift was compared for Ba. No measured shift was compared for Ho.", "limits": "There is no silicon channel, gate metal or fixed charge, and the layer was put at the interface by hand. The potentials have no explicit long-range electrostatics. PET-MAD's energies favour large dipoles more than r²SCAN's do, so it probably exaggerates differences between layers. The slab's free faces can set its gap. The melt's height is fixed by an assumed volume for each oxide, which the added thickness mostly repeats.", "note": "This is one small glass. Its step scatters from glass to glass by 0.6 to 1.2 V, depending on the layer, so only the mean of many is a prediction. A state's shares are as our DFT code divides it among the atoms, and another division would give other shares.", "caution": "Some of these results are doubtful; see the notes after them.", "zero_of_the_shifts": "The blank only adds HfO₂ to HfO₂, which should shift nothing, yet its vacuum step lies 0.26 ± 0.05 V from that of the stack with no layer, for an unknown cause. So the zero of these shifts is unsure by about that much, and those from the blank were mostly more negative than the measured ones.", "threshold_shift_of_all_cells_V": {"mean": -0.553, "standard_error": 0.078, "cells": 128, "mean_from_the_stack_with_no_layer": -0.289}, "r2SCAN": {"vacuum_step_hafnia_less_silica_eV": -1.569, "slab_gap_eV": 3.77, "highest_filled_state_shares": {"O": 0.94, "Si": 0.0, "Hf": 0.02, "Ho": 0.03, "Ba": 0.01}, "lowest_empty_state_shares": {"O": 0.5, "Si": 0.0, "Hf": 0.5, "Ho": 0.0, "Ba": 0.0}, "threshold_shift_V": -0.105, "largest_force_left_eV_per_angstrom": 0.101, "dopants": {"Ba": {"effective_coordination_number": 4.76, "oxygen_bond_angstrom": 2.75, "share_of_its_oxygens_on_Si": 0.55, "share_of_its_oxygens_on_Hf": 0.36}, "Ho": {"effective_coordination_number": 4.62, "oxygen_bond_angstrom": 2.228, "share_of_its_oxygens_on_Si": 0.68, "share_of_its_oxygens_on_Hf": 0.36}}, "Si_O_Si_bridges": 39, "oxygens_on_one_Si": 18, "O_O_bonds": 0}, "structure_from_the_learned_potentials": {"cell_angstrom": [10.5, 10.5, 30.0], "elements": "O O O Si O O O Si Si Si O O O O Si O O O O O O O O O O Si Si O O O Si Si O Si O O Si O O O Si Si Si O Si O O Si O O O O O O O O Si O Si O O Si Si O Si O Si Si O Si O O O Hf O O Hf O O Hf O O O Hf O O Hf Hf Hf O O Hf Hf O O O Hf Hf O O O O O O O Hf O Hf Hf Hf O O O O O O O Hf O O Hf O O Hf O Hf O O O Hf Hf O Hf O O O O O O O O Hf Hf O O O O O Ho Ho O Ho O Ho Ba O Ho Ho O O Ba O O", "tags": "1001110110101101100000101001101011100010000010100111001000101100001101112212211111121222211122112122221221111212122211112211211111112121122221211111111111111111111", "positions_angstrom": [[8.969, 9.9, 12.168], [8.244, 7.063, 5.385], [1.873, 1.411, 7.205], [6.811, 4.704, 13.35], [5.814, 3.469, 13.467], [2.295, 6.168, 10.368], [1.326, 9.439, 7.474], [7.522, 6.455, 11.024], [9.567, 2.48, 9.809], [7.905, 9.722, 8.681], [1.293, 0.67, 15.346], [9.821, 8.393, 6.664], [6.353, 7.465, 11.325], [3.84, 4.053, 10.744], [4.308, 3.884, 6.594], [3.547, 6.102, 12.615], [8.738, 3.663, 18.656], [9.495, 9.501, 9.01], [7.973, 9.884, 5.47], [5.726, 4.216, 5.87], [7.394, 2.097, 5.738], [3.8, 10.243, 7.699], [2.55, 1.419, 11.361], [7.485, 3.846, 7.787], [7.479, 6.017, 9.46], [7.238, 3.66, 6.174], [0.405, 1.994, 6.954], [0.222, 2.601, 10.937], [9.029, 6.839, 11.529], [1.698, 5.361, 7.941], [6.396, 7.252, 15.137], [2.68, 9.256, 8.321], [8.23, 4.505, 14.148], [2.652, 10.208, 11.364], [8.511, 1.512, 10.491], [7.784, 0.582, 7.8], [1.443, 4.853, 6.41], [3.001, 4.612, 5.899], [7.348, 4.996, 11.824], [8.394, 4.509, 5.396], [8.338, 4.94, 8.645], [3.43, 1.327, 7.594], [1.965, 6.646, 8.88], [0.536, 7.417, 8.937], [7.877, 0.23, 11.354], [4.382, 4.26, 8.198], [9.175, 4.083, 9.756], [0.031, 8.687, 8.066], [7.431, 8.528, 7.642], [2.356, 9.722, 9.834], [1.647, 9.415, 12.318], [6.737, 0.722, 12.39], [0.649, 3.451, 6.317], [0.347, 5.81, 5.607], [7.184, 9.872, 10.1], [4.195, 2.248, 6.507], [9.213, 5.822, 5.922], [9.158, 5.789, 7.549], [2.221, 1.751, 14.529], [9.852, 1.128, 6.074], [2.414, 9.223, 16.566], [1.478, 2.507, 11.901], [8.248, 0.815, 6.246], [3.086, 7.684, 8.261], [8.273, 8.459, 6.227], [10.147, 2.132, 8.349], [2.928, 5.172, 11.477], [4.597, 3.277, 9.488], [3.798, 1.894, 9.066], [0.999, 9.745, 16.023], [4.197, 9.966, 11.742], [5.873, 2.744, 10.238], [9.236, 1.049, 22.339], [5.312, 9.886, 23.04], [10.206, 9.909, 17.045], [4.038, 2.743, 24.237], [5.511, 6.206, 22.727], [7.112, 8.997, 20.654], [9.529, 7.902, 21.777], [2.514, 4.285, 20.62], [8.292, 8.367, 18.322], [1.652, 6.335, 20.884], [1.591, 4.417, 18.902], [2.932, 7.769, 23.983], [7.46, 1.18, 18.582], [1.144, 4.419, 22.544], [5.405, 2.673, 22.697], [7.866, 1.006, 23.875], [0.474, 6.415, 22.527], [0.319, 10.268, 20.432], [2.39, 3.079, 15.43], [7.704, 4.231, 20.286], [2.692, 4.422, 23.846], [3.493, 9.724, 24.432], [8.935, 3.812, 21.97], [7.299, 6.643, 21.804], [0.073, 2.617, 22.804], [1.917, 0.815, 20.052], [6.111, 8.155, 23.529], [6.96, 5.994, 24.224], [3.898, 4.326, 22.201], [6.426, 4.392, 22.32], [1.339, 2.516, 21.021], [8.826, 9.527, 23.837], [1.237, 8.364, 23.074], [3.947, 9.783, 17.75], [9.423, 5.727, 20.066], [5.362, 2.146, 18.79], [8.154, 7.345, 20.118], [8.087, 7.628, 23.398], [5.844, 9.552, 17.175], [9.234, 2.676, 24.356], [3.825, 5.716, 19.757], [1.561, 2.752, 24.409], [1.662, 6.178, 24.288], [1.216, 0.76, 22.868], [3.967, 1.37, 17.3], [6.852, 9.886, 18.887], [3.506, 4.763, 17.144], [1.064, 2.117, 13.385], [10.323, 9.856, 22.275], [3.965, 7.796, 22.325], [2.688, 9.375, 19.435], [5.005, 5.676, 18.058], [6.249, 0.063, 24.615], [9.349, 7.941, 16.633], [6.156, 2.9, 20.475], [3.508, 2.759, 19.504], [6.17, 6.279, 16.426], [2.374, 3.05, 17.446], [10.33, 5.092, 18.308], [8.188, 2.168, 16.073], [7.998, 4.32, 23.722], [7.88, 7.978, 15.297], [6.529, 0.945, 22.31], [0.862, 6.974, 18.042], [6.811, 5.872, 19.407], [6.759, 2.759, 24.205], [9.39, 6.052, 23.734], [3.915, 0.947, 22.361], [4.117, 6.034, 24.246], [2.445, 7.338, 19.239], [2.791, 1.142, 24.008], [5.039, 0.158, 19.404], [1.783, 4.138, 12.088], [0.297, 3.534, 17.027], [3.637, 1.324, 13.914], [6.248, 6.174, 13.87], [4.976, 1.888, 12.086], [9.74, 4.923, 12.459], [0.37, 6.292, 13.425], [10.316, 8.366, 12.797], [5.983, 3.785, 17.757], [7.762, 4.208, 16.394], [6.337, 0.617, 15.053], [9.217, 5.949, 16.821], [9.558, 1.674, 17.593], [4.782, 7.979, 12.543], [5.337, 8.365, 14.624], [1.33, 1.422, 18.335], [2.252, 5.935, 15.078], [0.305, 8.52, 15.128], [4.07, 7.585, 18.021]]}, "structure_after_r2SCAN": {"cell_angstrom": [10.5, 10.5, 30.0], "elements": "O O O Si O O O Si Si Si O O O O Si O O O O O O O O O O Si Si O O O Si Si O Si O O Si O O O Si Si Si O Si O O Si O O O O O O O O Si O Si O O Si Si O Si O Si Si O Si O O O Hf O O Hf O O Hf O O O Hf O O Hf Hf Hf O O Hf Hf O O O Hf Hf O O O O O O O Hf O Hf Hf Hf O O O O O O O Hf O O Hf O O Hf O Hf O O O Hf Hf O Hf O O O O O O O O Hf Hf O O O O O Ho Ho O Ho O Ho Ba O Ho Ho O O Ba O O", "tags": "1001110110101101100000101001101011100010000010100111001000101100001101112212211111121222211122112122221221111212122211112211211111112121122221211111111111111111111", "positions_angstrom": [[9.04, 9.811, 12.142], [8.244, 7.063, 5.385], [1.873, 1.411, 7.205], [6.881, 4.61, 13.372], [5.893, 3.363, 13.448], [2.286, 6.16, 10.368], [1.326, 9.439, 7.474], [7.623, 6.411, 11.084], [9.597, 2.477, 9.825], [7.905, 9.722, 8.681], [1.381, 0.658, 15.354], [9.821, 8.393, 6.664], [6.502, 7.458, 11.446], [3.887, 4.076, 10.73], [4.308, 3.884, 6.594], [3.618, 6.125, 12.573], [8.858, 3.592, 18.651], [9.495, 9.501, 9.01], [7.973, 9.884, 5.47], [5.726, 4.216, 5.87], [7.394, 2.097, 5.738], [3.8, 10.243, 7.699], [2.582, 1.385, 11.374], [7.485, 3.846, 7.787], [7.522, 6.018, 9.507], [7.238, 3.66, 6.174], [0.405, 1.994, 6.954], [0.262, 2.617, 10.955], [9.144, 6.752, 11.581], [1.698, 5.361, 7.941], [6.507, 7.175, 15.148], [2.68, 9.256, 8.321], [8.301, 4.42, 14.176], [2.684, 10.174, 11.369], [8.579, 1.474, 10.525], [7.784, 0.582, 7.8], [1.443, 4.853, 6.41], [3.001, 4.612, 5.899], [7.428, 4.945, 11.861], [8.394, 4.509, 5.396], [8.338, 4.94, 8.645], [3.43, 1.327, 7.594], [1.965, 6.646, 8.88], [0.536, 7.417, 8.937], [7.946, 0.174, 11.364], [4.382, 4.26, 8.198], [9.182, 4.065, 9.743], [0.031, 8.687, 8.066], [7.431, 8.528, 7.642], [2.365, 9.72, 9.836], [1.681, 9.374, 12.321], [6.806, 0.661, 12.407], [0.649, 3.451, 6.317], [0.347, 5.81, 5.607], [7.201, 9.865, 10.108], [4.195, 2.248, 6.507], [9.213, 5.822, 5.922], [9.158, 5.789, 7.549], [2.314, 1.726, 14.525], [9.852, 1.128, 6.074], [2.498, 9.211, 16.582], [1.532, 2.502, 11.904], [8.248, 0.815, 6.246], [3.086, 7.684, 8.261], [8.273, 8.459, 6.227], [10.147, 2.132, 8.349], [2.97, 5.182, 11.458], [4.611, 3.268, 9.485], [3.798, 1.894, 9.066], [1.082, 9.731, 16.032], [4.236, 9.922, 11.728], [5.884, 2.712, 10.231], [9.418, 0.983, 22.367], [5.494, 9.82, 23.067], [10.279, 9.895, 17.037], [4.221, 2.677, 24.265], [5.694, 6.141, 22.755], [7.24, 8.919, 20.643], [9.698, 7.843, 21.792], [2.673, 4.218, 20.642], [8.438, 8.278, 18.322], [1.797, 6.281, 20.901], [1.709, 4.358, 18.946], [3.114, 7.703, 24.011], [7.597, 1.097, 18.543], [1.326, 4.353, 22.572], [5.588, 2.607, 22.725], [8.048, 0.941, 23.903], [0.656, 6.35, 22.555], [0.468, 10.202, 20.458], [2.529, 3.034, 15.445], [7.858, 4.165, 20.316], [2.874, 4.356, 23.874], [3.675, 9.658, 24.46], [9.113, 3.745, 21.994], [7.483, 6.575, 21.829], [0.256, 2.552, 22.832], [2.055, 0.749, 20.05], [6.293, 8.089, 23.556], [7.142, 5.928, 24.252], [4.08, 4.26, 22.229], [6.608, 4.326, 22.348], [1.505, 2.442, 21.052], [9.008, 9.462, 23.865], [1.42, 8.298, 23.102], [4.075, 9.698, 17.751], [9.561, 5.644, 20.079], [5.498, 2.064, 18.809], [8.311, 7.281, 20.139], [8.269, 7.562, 23.426], [5.972, 9.47, 17.161], [9.417, 2.61, 24.384], [3.959, 5.66, 19.773], [1.743, 2.686, 24.437], [1.844, 6.112, 24.316], [1.398, 0.694, 22.896], [4.089, 1.3, 17.329], [7.0, 9.803, 18.861], [3.615, 4.711, 17.177], [1.15, 2.136, 13.405], [10.505, 9.791, 22.303], [4.148, 7.73, 22.353], [2.822, 9.301, 19.434], [5.128, 5.607, 18.085], [6.432, -0.002, 24.642], [9.488, 7.846, 16.632], [6.313, 2.826, 20.49], [3.652, 2.699, 19.524], [6.276, 6.238, 16.466], [2.493, 2.993, 17.466], [10.449, 5.018, 18.313], [8.31, 2.151, 16.07], [8.18, 4.254, 23.75], [8.012, 7.852, 15.294], [6.711, 0.879, 22.338], [0.955, 6.918, 18.051], [6.949, 5.794, 19.444], [6.942, 2.693, 24.233], [9.572, 5.986, 23.762], [4.098, 0.881, 22.389], [4.299, 5.969, 24.274], [2.561, 7.268, 19.235], [2.973, 1.077, 24.035], [5.192, 0.07, 19.395], [1.845, 4.138, 12.091], [0.436, 3.468, 17.037], [3.714, 1.273, 13.896], [6.296, 6.05, 13.931], [5.057, 1.802, 12.063], [9.817, 4.875, 12.544], [0.432, 6.233, 13.527], [10.39, 8.305, 12.835], [6.098, 3.709, 17.768], [7.86, 4.164, 16.429], [6.416, 0.66, 15.089], [9.326, 5.857, 16.827], [9.666, 1.635, 17.58], [4.87, 7.975, 12.562], [5.462, 8.297, 14.619], [1.432, 1.372, 18.36], [2.447, 5.82, 15.044], [0.395, 8.515, 15.122], [4.166, 7.506, 18.004]]}, "notes_on_the_results": {"known_limit": "Where our DFT code holds a lanthanide's 4f shell in the core, it uses pslibrary's PAW files with an added f projector. That projector was set by agreement with VASP, so a repeat in VASP isn't wholly independent. "}, "run_times": ["melt and quench of 2 cells with the learned potential PET-MAD, 64 runs (163 atoms): 2,783 to 5,676 s each on 4 vCPUs (AMD EPYC, Intel Xeon).", "r²SCAN relaxation in our DFT code, 128 runs (163 atoms): 131 to 1,271 s each on 16 vCPUs (AMD EPYC, Intel Xeon).", "HSE06 single point in our DFT code, 4 runs (163 atoms): 660 to 1,453 s each on 16 vCPUs (Intel Xeon)."]}